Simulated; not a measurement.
{"material": "amorphous In₉₅Ge₅ oxide", "family": "amorphous oxide semiconductors", "design": {"base": "In", "second": "Ge", "second_percent": 5, "third": null, "third_percent": 0, "fourth": null, "fourth_percent": 0}, "nominal_atomic_percent": {"Ge": 1.98, "In": 37.62, "O": 60.4}, "method": "The learned potential PET-MAD-S 1.6 cooled 6 melts of about 101 atoms (starting temperature 3100 to 3400 K) at 68 to 230 K/ps, with its pressure corrected to DFT's, to 45% of their starting temperature, and then to 300 K in a few ps. r²SCAN+rVV10 then relaxed each glass's atoms and volume at 0 K. Springs kept the hot anions from pairing. So fast a quench leaves more disorder than a real glass has, and the composition may really crystallise or unmix. VASP then calculated the cells in r²SCAN+rVV10 at one k-point, without spin. A cell counts as relaxed if no force is over 0.15 eV/Å. A learned potential proposes how the ions follow a strain or a field, and directions in which it slides are pinned. That can leave one cell's modulus a fifth too high. The moduli are Voigt's averages, an upper bound. Neighbours are counted within 1.32 times the cation's usual distance to its three nearest anions, and their means are over the cations. The mean bond length averages each kind of bond's median. The formation energy is from the elements' crystals and molecules, whose runs had their own cutoff and k-meshes, with no correction. The electrons' responses are plain r²SCAN's. ε∞ is from our DFT code, by perturbation theory on a 3×3×3 mesh, with the cells as VASP had relaxed them. The ions' part of κ is VASP's, with Born charges from a finite field at one k-point. The spectrum is VASP's, of independent electrons on a 3×3×3 mesh, with the empty bands raised by HSE06's shift. Tauc's line is fitted where α is 30,000 to 200,000 per cm, and no gap is given where it ends well below the cells' lowest transitions. The index is at 633 nm, from our DFT code's ε∞, with that spectrum's dispersion.", "check_against_measurements": {"summary": "Against measurements on dense films and bulk glasses of oxides and oxynitrides, this method's mean error, and its root-mean-square error in a change, were: density 1% low and 5% (45 cases); Young's modulus 18% low and 21% (29 cases); index 1% high and 3% (34 cases); dielectric constant κ 3% low and 37% (76 cases); Tauc gap 13% low and 23% (31 cases, and 1 with no value). Over amorphous materials of all sorts, they were 1% high and 2% for 50 bond lengths, and 1% high and 13% for 53 coordination numbers. No formation energy or thermal conductivity was compared. Those cases had ε∞ from VASP's finite field at one k-point, so the index and κ with our DFT code's ε∞ haven't been compared with measurements.", "properties": {"density": {"bar": "met", "least_change_taken_as_resolved": "12%"}, "Young's modulus": {"bar": "missed, with an error in a change of 21% (23% among films), against a bar of 11% and 64% for predicting no change", "least_change_taken_as_resolved": "26%"}, "refractive index": {"bar": "missed, with an error in a change of 4.1% among films, against a bar of 3.5% and 19% for predicting no change", "least_change_taken_as_resolved": "7%"}, "dielectric constant κ": {"bar": "missed, with an error in a change of 37% (45% among films), against a bar of 15% and 90% for predicting no change", "least_change_taken_as_resolved": "57%"}, "mean bond length": {"bar": "missed, with an error in a change of 2.7% among films, against a bar of 2% and 22% for predicting no change", "least_change_taken_as_resolved": "4%"}, "mean coordination number": {"bar": "missed, with an error in a change of 13% (15% among films), against a bar of 10% and 69% for predicting no change", "least_change_taken_as_resolved": "17%"}}}, "caution": "Some of these results are doubtful; see the notes after them.", "density_g_per_cm3": {"mean": 6.784, "standard_error": 0.037, "cells": 5}, "youngs_modulus_gpa": {"mean": 107.948, "standard_error": 4.0, "cells": 5}, "refractive_index": {"mean": 2.207, "standard_error": 0.013, "cells": 3}, "static_dielectric_constant": {"mean": 15.875, "standard_error": 0.814, "cells": 3}, "mean_coordination": {"mean": 5.57, "standard_error": 0.057, "cells": 5}, "mean_bond_length_angstrom": {"mean": 2.146, "standard_error": 0.004, "cells": 5}, "formation_energy_ev_per_atom": {"mean": -1.775, "standard_error": 0.006, "cells": 5}, "reuss_lower_bound_on_youngs_modulus_gpa": 94.305, "neighbours": {"Ge": {"O": {"number": 4.7, "median_distance_angstrom": 1.804}}, "In": {"O": {"number": 5.616, "median_distance_angstrom": 2.161}}, "O": {"Ge": {"number": 0.154, "median_distance_angstrom": 1.804}, "In": {"number": 3.498, "median_distance_angstrom": 2.161}}}, "notes_on_the_results": {"remarks": ["3 of the 6 melts showed Bragg peaks at first, and ended amorphous only when cooled again, faster.", "1 of the 6 melts ended with crystallites or stacked layers, and is left out.", "HSE06's highest filled and lowest empty levels at Γ, which may be a defect's, lie 2.16, 2.13, 1.83 eV apart in the cells. It puts the six levels on each side of the gap 1.06 eV further apart, on average, than r²SCAN does.", "No Tauc gap is given, since the fitted line ends below the cells' lowest transitions.", "The cells' own indices are 2.188, 2.203, 2.232, and those cells' mean density is 6.833 g/cm³.", "These cells' mean spectrum absorbs at the index's wavelength (α is about 2,000 cm⁻¹), so that figure is the real part."]}, "run_times": ["melt and quench on the learned potential PET-MAD-S 1.6, 6 runs (101 atoms): 2,696 to 5,294 s each on 16 vCPUs (AMD EPYC, Intel Xeon).", "r²SCAN response to a field in our DFT code, 3 runs (101 atoms): 30 to 37 s each on one H100."]}